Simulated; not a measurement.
{"formula": "Zr3Rh5", "space_group": "Cmmm", "property": "relaxed structure and formation energy", "method": {"name": "r²SCAN", "program": "dft", "known_error": "On alloys and other crystals with few anions or none in our tests, it missed measured formation enthalpies by 0.05 eV per atom and volumes by 1.5% on average. Its competing phases and elements may have used any of our builds. Put on one zero, their energies agreed within 0.13 meV per atom in nine of ten, but about one magnetic run in fifty ended in another state."}, "notes": ["A learned potential took the relaxation's first steps, and DFT finished it. No distortion of lower symmetry was looked for, except any that an order of spins or orbitals brings, so the crystal may be unstable against one.", "The hull is built from a list of measured and predicted phases of these elements, in the same method. Most of those were relaxed by a learned potential and then loosely by DFT, which in a few left the potential's cell as it was.", "In our tests the cohesive energies of 22 transition metals missed by 0.4 eV per atom on average, and a compound carries its elements' errors in proportion.", "The states at the Fermi level are averaged over about 0.1 eV.", "A label such as Zr1 counts that element's sites, in the structure's order.", "The formation energy is relative to ω-Zr (lower in r²SCAN than its usual form) and fcc Rh."], "structure": {"cell": {"a": 7.203, "b": 8.531, "c": 4.278}, "sites": [["Zr", "2a", 0, 0, 0], ["Zr", "4j", 0, 0.2948, 0.5], ["Rh", "2b", 0.5, 0, 0], ["Rh", "4e", 0.25, 0.25, 0], ["Rh", "4h", 0.2144, 0, 0.5]], "relaxed_in": "r²SCAN", "before_relaxation": {"source": "a calculated one from the Alexandria database", "space_group": "Cmmm", "cell": {"a": 7.272, "b": 8.583, "c": 4.314}, "sites": [["Zr", "2a", 0, 0, 0], ["Zr", "4j", 0, 0.2933, 0.5], ["Rh", "2b", 0.5, 0, 0], ["Rh", "4e", 0.25, 0.25, 0], ["Rh", "4h", 0.2149, 0, 0.5]]}}, "values": {"formation_energy_eV_per_atom": -0.859, "energy_above_hull_meV_per_atom": 6, "cohesive_energy_eV_per_atom": 6.39, "band_gap_eV": 0.0, "states_at_fermi_level_per_eV_per_atom": 0.4, "unenhanced_sommerfeld_coefficient_mJ_per_K2_per_mol_of_atoms": 0.95, "density_g_per_cm3": 9.96, "volume_Å3_per_atom": 16.43, "magnetic_order": "none", "dimensions_of_bonding": 3, "is_polar": false, "nearest_neighbours_Å": {"Zr–Rh": 2.64}, "neighbours": {"Zr1": "8 Rh (4 at 2.64 and 4 at 2.79 Å) and 4 Zr at 3.30 Å", "Zr2": "10 Rh at 2.70 to 2.95 Å and 2 Zr at 3.30 Å", "Rh1": "4 Zr at 2.76 Å and 8 Rh (4 at 2.79 and 4 at 2.97 Å) [cuboctahedron]", "Rh2": "6 Zr (2 at 2.79 and 4 at 2.82 Å) and 6 Rh (2 at 2.79 and 4 at 3.03 Å) [distorted cuboctahedron]", "Rh3": "6 Zr (2 at 2.64, 2 at 2.70 and 2 at 2.95 Å) and 7 Rh (2 at 2.97, 4 at 3.03 and 1 at 3.09 Å)"}, "lowest_mixture_of_other_formulas": [{"formula": "Zr3Rh4", "space_group": "R-3", "share_of_atoms": 0.7, "formation_energy_eV_per_atom": -0.875, "structure_is_from": "Alexandria"}, {"formula": "ZrRh3", "space_group": "Pm-3m", "share_of_atoms": 0.3, "formation_energy_eV_per_atom": -0.74, "structure_is_from": "the Materials Project"}], "energy_above_that_mixture_meV_per_atom": -25}, "notes_on_the_results": {"notes": ["The crystal lies 6 meV per atom above another structure of this formula, one from the Materials Project in space group Cmcm. That structure has a formation energy of −0.865 eV per atom and 16.5 Å³ per atom, and is listed with 16 atoms in its primitive cell. On its own mesh of k-points, that structure's gap is zero in r²SCAN. The Materials Project or the COD lists a sample in that space group.", "No lower state came from starting with parallel or opposed spins."]}, "run_times": {"relaxation_and_ground_state": ["The learned potential PET-MAD, first guess at the structure, which DFT may not use (8 atoms): 9 s on 4 vCPUs (AMD EPYC).", "r²SCAN single point, 8 runs (8 atoms): from 10 s (256 k-points, light settings) to 32 s (686 k-points) on 4 vCPUs (Intel Xeon), summing to 2.8 min.", "r²SCAN single point, 4 runs (16 atoms, spin-polarised, light settings): from 6 s (128 k-points) to 17 s (5×5×5 k-mesh) on 16 vCPUs, summing to 55 s.", "r²SCAN relaxation (8 atoms, 288 k-points, 5 steps): 7 s on 16 vCPUs (AMD EPYC).", "r²SCAN single point with band energies (8 atoms, 336 k-points, bands at 275 k-points): 17 s on 16 vCPUs (Intel Xeon).", "Together these used 33 vCPU-minutes."]}}